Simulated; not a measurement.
{"formula": "BaPtAs", "space_group": "I4_1md", "property": "electric field gradients and quadrupole couplings", "method": {"name": "r²SCAN+rVV10", "program": "dft", "known_error": "In our tests on 74 crystals, 83 quadrupole couplings of various elements lay typically 10% from the measured ones, and within 25% four times in five, though small ones can be far off."}, "notes": ["The gradients are for atoms at rest. Vzz is the tensor's principal value of largest size. A coupling is the size of eQVzz/h, for the isotope's tabulated quadrupole moment Q (Stone, IAEA, INDC(NDS)-0833, 2021).", "Spin–orbit coupling is left out, which can move the gradients at and beside Pt. In our tests it moved some heavy elements' by next to nothing, and Bi's in Bi₂Se₃ by over half."], "caution": "Some of these results are doubtful; see the notes after them.", "values": {"sites": {"Ba": {"Vzz_1e21_V_per_m2": -2.6, "asymmetry": 0.88, "isotope": "137Ba", "quadrupole_coupling_size_MHz": 14.8, "highest_NQR_line_MHz": 8.31}, "Pt": {"Vzz_1e21_V_per_m2": null}, "As": {"Vzz_1e21_V_per_m2": -11.3, "asymmetry": 0.32, "Vzz_axis": "at right angles to c", "isotope": "75As", "quadrupole_coupling_size_MHz": 85.3, "highest_NQR_line_MHz": 43.4}}}, "structure": {"cell": {"a": 4.469, "c": 15.066}, "sites": [["Ba", "4a", 0, 0, 0], ["Pt", "4a", 0, 0, 0.4145], ["As", "4a", 0, 0, 0.5814]], "relaxed_in": "r²SCAN+rVV10", "starting_structure": "a calculated one from the Alexandria database"}, "ground_state": {"method": "r²SCAN+rVV10", "program": "dft", "energy_above_hull_meV_per_atom": 37, "magnetic_order": "none"}, "notes_on_the_results": {"notes": ["In 10²¹ V/m², Vzz comes out as +32.4 (asymmetry 0.14) at Pt. That isn't given as a value, since it's what is left of large parts that cancel, on which our codes have disagreed.", "By Löwdin's projections, As's p orbital along the axis of Vzz holds 1.33 electrons, and the two across it 1.17 each on average. These counts move charge from anions to cations, so they compare only between sites with like neighbours, and to about 0.03 electron. In our tests an imbalance of under 0.2 electron followed the gradient poorly.", "At Ba, a coarser mesh of k-points may change the gradient by up to a quarter, or by 0.04 × 10²¹ V/m² where it is small.", "Where the asymmetry is near 1, Vzz's sign and axis say little.", "The remaining notes are on the crystal's structure and ground state.", "The crystal lies 37 meV per atom above another structure of this formula, one from the Materials Project in space group P2_13."]}, "run_times": {"this_property": ["r²SCAN+rVV10 single point with electric field gradients (6 atoms, 2,700 k-points): 25 s on 16 vCPUs (Intel Xeon).", "r²SCAN+rVV10 single point with electric field gradients (6 atoms, 1,200 k-points): 69 s on 4 vCPUs (Intel Xeon).", "r²SCAN+rVV10 single point (6 atoms, 576 k-points): 56 s on 4 vCPUs (Intel Xeon).", "Together these used 15 vCPU-minutes."]}}